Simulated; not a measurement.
{"material": "amorphous Si₆₄Mg₃₆ oxynitride with 63% N", "family": "silicate glasses and oxynitrides", "design": {"base": "Si", "second": "Mg", "second_percent": 36, "third": null, "third_percent": 0, "fourth": null, "fourth_percent": 0, "nitrogen": 63}, "nominal_atomic_percent": {"Mg": 16.02, "N": 34.96, "O": 20.53, "Si": 28.48}, "method": "One cell of this glass, which learned potentials quenched from the melt and DFT then relaxed. One cell's values scatter about the glass's. Springs kept the hot anions from pairing. So fast a quench leaves more disorder than a real glass has, and the composition may really crystallise or unmix. VASP then calculated the cells in r²SCAN+rVV10 at one k-point, without spin. A learned potential proposes how the ions follow a strain or a field, and directions in which it slides are pinned. That can leave one cell's modulus a fifth too high. The moduli are Voigt's averages, an upper bound. Neighbours are counted within 1.32 times the cation's usual distance to its three nearest anions, and their means are over the cations. The mean bond length averages each kind of bond's median. The formation energy is from the elements' crystals and molecules, with no correction. The electrons' responses are plain r²SCAN's. The spectrum is of independent electrons on a finer mesh, with the empty bands raised by HSE06's shift. Tauc's line is fitted where α is 30,000 to 200,000 per cm, and no gap is given where it ends well below the cells' lowest transitions. The index is at 633 nm, from ε∞ in a finite field, with that spectrum's dispersion.", "check_against_measurements": {"summary": "Against measurements on dense films and bulk glasses of oxides and oxynitrides, this method's mean error, and its root-mean-square error in a change, were: density 1% low and 5% (45 cases); Young's modulus 18% low and 21% (29 cases); index 1% high and 3% (34 cases); dielectric constant κ 3% low and 37% (76 cases); Tauc gap 13% low and 23% (31 cases, and 1 with no value). Over amorphous materials of all sorts, they were 1% high and 2% for 50 bond lengths, and 1% high and 13% for 53 coordination numbers. No formation energy or thermal conductivity was compared.", "properties": {"density": {"bar": "met", "least_change_taken_as_resolved": "12%"}, "Young's modulus": {"bar": "missed, with an error in a change of 21% (23% among films), against a bar of 11% and 64% for predicting no change", "least_change_taken_as_resolved": "26%"}, "refractive index": {"bar": "missed, with an error in a change of 4.1% among films, against a bar of 3.5% and 19% for predicting no change", "least_change_taken_as_resolved": "7%"}, "dielectric constant κ": {"bar": "missed, with an error in a change of 37% (45% among films), against a bar of 15% and 90% for predicting no change", "least_change_taken_as_resolved": "45%"}, "Tauc gap": {"bar": "missed, with an error in a change of 23%, against a bar of 9% and 39% for predicting no change", "least_change_taken_as_resolved": "26%"}, "mean bond length": {"bar": "missed, with an error in a change of 2.7% among films, against a bar of 2% and 22% for predicting no change", "least_change_taken_as_resolved": "4%"}, "mean coordination number": {"bar": "missed, with an error in a change of 13% (15% among films), against a bar of 10% and 69% for predicting no change", "least_change_taken_as_resolved": "17%"}}}, "atoms_in_the_cell": {"Mg": 15, "N": 34, "O": 20, "Si": 28}, "density_g_per_cm3": 2.93, "youngs_modulus_gpa": 180.324, "mean_coordination": 4.256, "mean_bond_length_angstrom": 1.865, "formation_energy_ev_per_atom": -1.777, "static_dielectric_constant": 8.793, "refractive_index": 1.87, "tauc_gap_ev": 4.784, "bulk_modulus_gpa": 130.342, "shear_modulus_gpa": 71.026, "electronic_dielectric_constant": 3.41, "hse06_gap_between_levels_at_gamma_ev": 4.378, "failures": [], "structure_from_the_learned_potential": {"cubic_cell_side_angstrom": 10.339, "positions_angstrom": {"Mg": [[3.007, 6.641, 5.18], [7.377, 4.204, 10.335], [5.493, 4.315, 5.084], [9.673, 7.826, 10.019], [1.068, 2.543, 7.208], [2.4, 10.272, 6.661], [3.842, 1.367, 9.24], [5.639, 7.612, 3.2], [3.118, 8.321, 0.199], [5.934, 2.298, 2.171], [8.595, 1.495, 0.551], [7.957, 8.95, 5.921], [9.666, 9.16, 2.584], [6.937, 9.266, 0.463], [9.397, 5.839, 5.218]], "N": [[1.085, 10.198, 3.378], [9.653, 5.688, 9.685], [8.226, 4.221, 4.392], [8.447, 5.107, 1.643], [2.001, 2.647, 3.673], [7.017, 1.575, 3.8], [6.734, 2.277, 0.422], [9.735, 3.794, 7.425], [4.992, 2.43, 5.744], [10.217, 6.583, 7.025], [3.25, 9.461, 1.828], [1.629, 8.494, 5.863], [4.323, 3.376, 8.398], [0.758, 9.259, 0.728], [9.859, 7.113, 3.145], [5.592, 5.45, 6.86], [3.736, 4.986, 4.088], [9.83, 3.04, 0.547], [5.161, 8.102, 9.884], [5.873, 9.605, 2.661], [5.935, 4.15, 2.878], [3.467, 3.912, 1.511], [5.71, 0.337, 8.991], [3.147, 6.203, 10.135], [1.096, 5.301, 4.493], [9.531, 9.498, 7.013], [6.955, 3.426, 8.357], [3.598, 9.805, 4.505], [0.481, 0.971, 9.07], [1.05, 5.352, 1.526], [5.075, 7.588, 5.211], [1.914, 1.517, 1.109], [7.874, 2.077, 6.049], [8.289, 1.445, 8.569]], "O": [[2.565, 3.689, 6.166], [1.783, 3.614, 9.775], [6.111, 10.191, 5.675], [6.412, 8.209, 7.505], [8.261, 0.11, 1.809], [0.915, 8.486, 8.612], [7.72, 6.96, 5.78], [2.846, 9.959, 9.394], [4.176, 9.289, 7.19], [4.895, 6.332, 1.737], [8.618, 9.462, 9.575], [2.14, 7.514, 3.426], [1.035, 1.192, 5.777], [2.886, 1.566, 7.497], [5.828, 5.349, 9.688], [8.277, 9.387, 4.059], [7.214, 6.481, 3.208], [9.722, 1.94, 3.842], [8.218, 7.858, 1.129], [4.195, 1.51, 2.589]], "Si": [[2.297, 4.125, 4.556], [7.341, 10.331, 3.16], [0.873, 1.423, 4.214], [7.445, 4.8, 3.056], [2.394, 4.854, 0.46], [6.665, 1.759, 9.171], [1.759, 10.19, 1.727], [4.463, 4.886, 2.548], [2.854, 2.459, 2.214], [5.342, 9.084, 8.466], [0.857, 2.304, 10.274], [2.018, 8.975, 4.279], [9.215, 0.064, 8.396], [8.519, 6.757, 2.227], [0.344, 8.221, 7.012], [4.767, 9.186, 5.632], [8.325, 2.835, 7.524], [4.799, 6.482, 10.317], [4.291, 10.177, 2.871], [5.588, 4.456, 8.214], [1.254, 9.833, 9.527], [9.921, 5.351, 8.076], [8.367, 2.551, 4.481], [0.974, 6.253, 3.084], [9.92, 4.723, 0.773], [6.228, 6.919, 6.388], [6.332, 1.502, 5.464], [3.821, 2.783, 6.913]]}}, "structure_relaxed_by_dft": {"cubic_cell_side_angstrom": 10.334, "positions_angstrom": {"Mg": [[3.006, 6.638, 5.193], [7.348, 4.184, 0.016], [5.48, 4.308, 5.08], [9.655, 7.823, 10.009], [1.083, 2.547, 7.203], [2.386, 10.254, 6.706], [3.844, 1.358, 9.243], [5.634, 7.616, 3.193], [3.11, 8.309, 0.191], [5.931, 2.293, 2.179], [8.591, 1.488, 0.523], [7.951, 8.939, 5.908], [9.667, 9.156, 2.572], [6.93, 9.271, 0.47], [9.4, 5.835, 5.208]], "N": [[1.09, 10.194, 3.382], [9.665, 5.695, 9.676], [8.245, 4.223, 4.377], [8.436, 5.113, 1.629], [2.0, 2.644, 3.676], [7.02, 1.576, 3.802], [6.717, 2.254, 0.425], [9.739, 3.794, 7.419], [4.988, 2.425, 5.748], [10.211, 6.581, 7.012], [3.257, 9.463, 1.814], [1.635, 8.486, 5.866], [4.326, 3.377, 8.405], [0.757, 9.249, 0.736], [9.857, 7.113, 3.142], [5.591, 5.441, 6.854], [3.736, 4.983, 4.09], [9.809, 3.045, 0.53], [5.159, 8.104, 9.878], [5.884, 9.611, 2.636], [5.933, 4.147, 2.884], [3.465, 3.912, 1.511], [5.697, 0.346, 8.969], [3.145, 6.2, 10.12], [1.1, 5.304, 4.5], [9.522, 9.495, 6.999], [6.966, 3.44, 8.368], [3.609, 9.784, 4.488], [0.463, 0.965, 9.076], [1.048, 5.348, 1.527], [5.084, 7.581, 5.208], [1.905, 1.519, 1.109], [7.868, 2.087, 6.048], [8.28, 1.445, 8.556]], "O": [[2.564, 3.685, 6.17], [1.776, 3.621, 9.775], [6.109, 10.186, 5.669], [6.411, 8.207, 7.495], [8.283, 0.122, 1.807], [0.89, 8.481, 8.61], [7.726, 6.948, 5.779], [2.833, 9.946, 9.369], [4.171, 9.281, 7.184], [4.892, 6.332, 1.737], [8.599, 9.456, 9.564], [2.143, 7.507, 3.426], [1.043, 1.183, 5.789], [2.884, 1.564, 7.511], [5.827, 5.351, 9.692], [8.274, 9.374, 4.051], [7.205, 6.48, 3.207], [9.723, 1.933, 3.853], [8.215, 7.869, 1.137], [4.192, 1.51, 2.591]], "Si": [[2.296, 4.125, 4.558], [7.351, 10.332, 3.152], [0.882, 1.417, 4.222], [7.444, 4.798, 3.052], [2.391, 4.857, 0.46], [6.656, 1.761, 9.16], [1.761, 10.184, 1.73], [4.459, 4.883, 2.549], [2.849, 2.461, 2.213], [5.341, 9.085, 8.457], [0.848, 2.303, 10.27], [2.023, 8.968, 4.279], [9.202, 0.062, 8.383], [8.514, 6.758, 2.228], [0.338, 8.217, 7.003], [4.764, 9.179, 5.626], [8.324, 2.84, 7.526], [4.795, 6.485, 10.314], [4.298, 10.168, 2.864], [5.588, 4.456, 8.215], [1.24, 9.825, 9.529], [9.916, 5.354, 8.066], [8.37, 2.554, 4.482], [0.972, 6.248, 3.086], [9.917, 4.725, 0.766], [6.23, 6.91, 6.384], [6.334, 1.502, 5.465], [3.82, 2.78, 6.921]]}}, "run_times": ["melt and quench on the learned potential PET-MAD-S 1.6, 6 runs (97 to 103 atoms): 5,450 to 7,848 s each on 4 vCPUs (AMD EPYC).", "r²SCAN+rVV10 relaxation in VASP, 6 runs (97 to 103 atoms): 172 to 270 s each on 16 vCPUs (AMD EPYC, Intel Xeon).", "r²SCAN response to a field in VASP, 4 runs (97 to 103 atoms): 498 to 594 s each on 16 vCPUs (AMD EPYC, Intel Xeon).", "r²SCAN+rVV10 force constants in VASP, 4 runs (97 to 103 atoms): 315 to 1,181 s each on 16 vCPUs (AMD EPYC, Intel Xeon).", "r²SCAN+rVV10 elastic constants in VASP, 6 runs (97 to 103 atoms): 499 to 957 s each on 16 vCPUs (AMD EPYC, Intel Xeon).", "HSE06 levels in VASP, 4 runs (97 to 103 atoms): 77 to 120 s each on 16 vCPUs (Intel Xeon).", "r²SCAN optical spectrum in VASP, 4 runs (97 to 103 atoms): 317 to 397 s each on 16 vCPUs (AMD EPYC, Intel Xeon)."]}